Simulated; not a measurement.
{"film": "amorphous In–Zn oxide (In:Zn = 1:5)", "defect": "one H in an oxygen vacancy", "method": "Plane-wave PAW DFT in VASP 6.6.1, with the potentials In_d, Ga_d_GW, Zn, O and H, at 450 eV, in a periodic amorphous cell of about 72 metal atoms, made self-consistent at the one k-point (¼, ¼, ¼). Each run begins with a rough one in PBEsol, which in a charged cell gives a BRMIX warning, as it starts from neutral atoms. Every run is a single point at a structure that r²SCAN relaxed in our DFT code, in a cell that a learned potential had quenched. A defect's structure is a minimum from a search about one site. It needn't be the lowest there, nor its charge the stable one. The cell has one defect for about 100 O, and a uniform background cancels any charge. Its O are matched to the perfect film's by the least movement, which also names any vacant site, and a distance from the defect is from the nearest of that site and its H. r²SCAN and LAK are meta-GGAs, and HSE06 is a screened hybrid. A shift is a core electron's binding energy, as XPS sees it, less its element's mean in the perfect cell. An initial-state shift has no hole, and is that of the depth of r²SCAN's 1s level, for the metals too. A shift with the hole comes from the cost in total energy of taking an electron from one atom's O 1s, In 3d, Ga 2p or Zn 2p shell and out of the cell, while the valence electrons relax, without spin, and the atoms and the other core electrons are held. That cost less the 1s level's depth is set against its mean over eight O, or two atoms of that metal, drawn at random from the perfect cell, and the difference is added to the initial-state shift. A defect's cell is aligned with the perfect one on the levels of the half of the atoms that lie furthest from the defect. The atoms described are any hydroxyl's O, the nearest metal to any H on metal and, where electrons are trapped, the nearby metal or pair of metals whose spheres gain most s electrons in r²SCAN. Beside an H, those must also match the metals that hold the electrons in our DFT code. If that leaves no O or no metal, the most changed one is added, which is that within 4 Å whose 1s level the defect moves most, up or down. In, Ga and Zn count as bonded to O within 2.65, 2.35 and 2.5 Å, and to H within 2.45, 2.2 and 2.25, and H to O within 1.3.", "film's_making": "The film is modelled by 6 cubic, periodic and stoichiometric cells of 150 atoms, with no surface and no hydrogen of their own. A learned potential cooled each from a melt, at 30 K/ps from 1,900 to 700 K, at no pressure. Most compositions were cooled more slowly, but those like this one then tend to crystallise. 2 more of this film's cells were dropped for beginning to crystallise. r²SCAN relaxed the cells to zero pressure, though a cube keeps a shear stress of about 1 GPa, and aged them: it put a vacancy (neutral, and +2) or a proton at each O, or a hydride beside each metal atom, relaxed, undid that and relaxed again, and kept any form that was over 0.04 eV lower with no O–O or metal–metal bond. A wider search can still find lower ones. A sputtered or ALD film isn't made so, and its structure may differ.", "known_errors": "An initial-state shift can have the wrong sign beside a defect: in our first 450 or so defects, r²SCAN's hole added 0.4 to 1.0 eV at a hydroxyl, and took 0.3 to 1.0 eV from a metal with trapped electrons, 0.2 ± 0.1 from a hydride's metal and 0.1 ± 0.2 from an O beside a vacancy. Beside a charged defect that was alone, with no free carriers, the shifts would be roughly 0.2 eV higher for each positive charge and lower for each negative one, which can be 100% of them, and that isn't added. The few drawn atoms leave the zero of the shifts with a hole unsure by about 0.04 eV, or 8% of a shift of 0.5 eV. In five defects' cells, a cutoff of 600 eV or four k-points moved r²SCAN's shifts by at most 0.01 eV, or 2% of their mean size. Between gases, such shifts were within about 5% of those of PySCF with all electrons, though each metal had only two or three gases. No larger cell was tried, and no second code has repeated a film.", "lab_check": "Against hydroxyls' measured O 1s shifts in eight crystalline hydroxides and oxyhydroxides, r²SCAN's were 14% (0.16 eV) off on average, mostly too small, which passes our bar of 25%. LAK's and HSE06's were 12% off. In amorphous InGaZnO₄, ZnGa₂O₄ and ZnAl₂O₄, seven separations of O 1s from a metal's line, less the same in that metal's own oxide, were 92% (0.23 eV) off in r²SCAN, which misses that bar, though the sources themselves scatter by 0.1 to 0.3 eV. The shifts of metal–metal bonds in GaSe and InSe had the right sign and were 33% too small, but are too few for a test. No shift at a vacancy or a hydride was checked.", "series": "XPS shifts: single H atoms in oxygen vacancies in amorphous In–Zn oxide (In:Zn = 1:5)", "cell": {"name": "cell 5, site 147", "atoms_with_no_defect": "In12 Zn60 O78", "side_Å": 12.18, "film's_density_g/cm³": 5.92}, "charge": "−1", "hydrogen_is": "H on metal", "metals_about_the_vacant_site_in_the_perfect_film": "In2Zn2", "atoms_within_4_Å_of_the_defect_or_described_below,_by_their_numbers_in_this_cell,_xyz_in_Å": "the vacant site: 0.40 0.16 0.08; H 149: 0.00 0.00 0.00; Zn 57: -0.13 0.41 -1.65; In 11: -1.18 -0.63 1.59; In 3: 2.26 -1.23 0.81; Zn 70: 0.22 2.82 0.11; O 77: -2.14 0.20 -1.88; O 91: -1.61 -2.35 0.33; O 112: -0.13 2.35 -1.72; O 105: -2.61 0.76 1.16; O 120: 0.45 -1.55 2.50; O 85: 2.14 2.57 0.53; O 86: 1.27 -0.32 -2.81; O 141: 1.59 -2.63 -0.67; Zn 43: -2.32 -1.66 -1.44; O 123: 3.64 -0.41 -0.76; Zn 39: -3.11 1.31 -0.60; O 146: -0.67 3.23 1.73; Zn 65: 0.88 0.04 3.70; Zn 26: 3.30 0.65 2.28; In 0: 3.61 1.79 -0.72; In 1: -0.13 -3.70 -0.35; Zn 24: 1.05 -2.27 -2.75; O 99: -0.94 -2.60 -2.62; O 143: -1.04 0.63 3.64", "about_this_form": ["A wider search in r²SCAN has since found a lower form at this site and charge.", "In r²SCAN this form's highest filled level lies over the conduction edge or within 0.3 eV of it, so in a larger cell the band may take its electrons.", "Its H is bonded as at charge +1, and metals nearby trap the two further electrons. Except in Ga-rich films with no In, such forms nearly always lie over their site's form at +1 in HSE06, even with the Fermi level at the conduction edge."], "atoms": [{"line": "O 1s of atom 146", "is": "the most changed O within 4 Å", "neighbours_(and_how_many_O_each_metal_has)": "Zn at 1.89 Å (4 O), Zn at 1.96 Å (4 O), Zn at 2.07 Å (5 O), In at 2.24 Å (6 O)", "from_the_defect_Å": 3.65, "in_the_perfect_film": "Zn at 2.01 Å (4 O), Zn at 2.03 Å (4 O), Zn at 2.04 Å (4 O), Zn at 2.27 Å (5 O), In at 2.31 Å (6 O)", "moved_from_there_Å": 0.24, "initial-state_shift_in_r²SCAN_eV": -0.55, "of_which_the_change_from_the_perfect_film_eV": -0.56, "shift_with_the_hole_eV": {"r²SCAN": -0.49, "LAK": -0.48, "HSE06": -0.52}}, {"line": "Zn 2p of atom 57", "is": "the nearest metal to an H on metal", "neighbours": "O at 1.94, 1.96 and 2.03 Å; H at 1.70 Å; nearest metal Zn at 3.00 Å", "from_the_defect_Å": 1.7, "in_the_perfect_film": "O at 1.93, 1.97, 2.00 and 2.01 Å; nearest metal Zn at 2.77 Å", "moved_from_there_Å": 0.19, "initial-state_shift_in_r²SCAN_eV": 0.49, "of_which_the_change_from_the_perfect_film_eV": 0.67, "shift_with_the_hole_eV": {"r²SCAN": 0.18, "LAK": 0.17, "HSE06": 0.18}}, {"line": "In 3d of atom 3", "is": "a metal with a share of the trapped electrons", "neighbours": "O at 2.15, 2.22, 2.25 and 2.49 Å; nearest metal Zn at 2.61 Å", "from_the_defect_Å": 2.44, "in_the_perfect_film": "O at 2.08, 2.12, 2.13, 2.21 and 2.24 Å; nearest metal Zn at 3.15 Å", "moved_from_there_Å": 0.3, "s_electrons_gained_in_r²SCAN": 0.19, "initial-state_shift_in_r²SCAN_eV": 0.12, "of_which_the_change_from_the_perfect_film_eV": -0.08, "shift_with_the_hole_eV": {"r²SCAN": -0.53, "LAK": -0.55, "HSE06": -0.63}}, {"line": "Zn 2p of atom 26", "is": "a metal with a share of the trapped electrons", "neighbours": "O at 1.97, 2.04 and 2.16 Å; nearest metal In at 2.61 Å", "from_the_defect_Å": 3.68, "in_the_perfect_film": "O at 1.99, 2.00, 2.04 and 2.11 Å; nearest metal Zn at 2.66 Å", "moved_from_there_Å": 1.07, "s_electrons_gained_in_r²SCAN": 0.08, "initial-state_shift_in_r²SCAN_eV": 0.71, "of_which_the_change_from_the_perfect_film_eV": 0.22, "shift_with_the_hole_eV": {"r²SCAN": 0.03, "LAK": -0.04, "HSE06": -0.03}}], "other_atoms_within_4_Å": {"columns": "the atom (and its neighbours), its distance from the defect in Å, its initial-state shift in r²SCAN, and the change in that from the perfect film, in eV", "rows": ["In 11 (5 O and 1 H, was 6 O) 2.08 0.19 -0.04", "Zn 70 (4 O) 2.66 -0.07 -0.06", "O 77 (Zn4) 2.86 0.36 0.04", "O 91 (In2Zn2) 2.87 0.49 -0.17", "O 112 (InZn3) 2.88 0.00 0.22", "O 105 (In2Zn) 2.96 -0.41 0.05", "O 120 (In2Zn2) 2.97 0.03 -0.04", "O 85 (In2Zn2) 3.01 -0.14 0.04", "O 86 (Zn4) 3.06 0.10 0.07", "O 141 (In3Zn) 3.13 0.27 -0.05", "Zn 43 (4 O) 3.19 0.24 0.01", "O 123 (In2Zn2) 3.40 -0.27 -0.43", "Zn 39 (4 O) 3.43 -0.18 0.01", "Zn 65 (4 O) 3.65 0.30 0.33", "In 0 (5 O) 3.69 0.35 0.09", "In 1 (5 O, was 4 O) 3.72 0.52 0.01", "Zn 24 (5 O, was 4 O) 3.72 -0.01 0.14", "O 99 (InZn4, was Zn4) 3.81 0.01 0.05", "O 143 (In2Zn3) 3.84 0.05 -0.26"]}, "initial-state_shifts_in_r²SCAN_of_the_cell's_77_O": {"mean_change_from_the_perfect_film_of_the_12_within_4_Å_eV": -0.09, "greatest_eV": {"here": 0.93, "at_the_same_sites_in_the_perfect_film": 0.9}, "number_over_+0.8_eV": {"here": 1, "at_the_same_sites_in_the_perfect_film": 1}}, "rough_addition_to_the_shifts_beside_the_defect_if_it_were_alone,_with_no_background_or_free_carriers,_as_a_point_charge_in_the_film's_calculated_static_permittivity_eV": -0.23, "mean_seconds_for_one_hole_on_16_vCPUs,_with_the_last_two_starting_from_r²SCAN's_orbitals": {"the start in PBEsol": 136, "r²SCAN": 193, "LAK": 276, "HSE06": 1515}, "run_times": ["r²SCAN ground state, with core levels and field gradients, in VASP, 2 runs (150 atoms): 340 to 380 s each on 16 vCPUs (Intel Xeon).", "single points with a core hole in r²SCAN, then LAK, then HSE06, in VASP, 4 runs (150 atoms): 1,904 to 2,397 s each on 16 vCPUs (AMD EPYC, Intel Xeon).", "LAK ground state, with core levels and field gradients, in VASP (150 atoms): 424 s on 16 vCPUs (Intel Xeon).", "HSE06 ground state, with core levels and field gradients, in VASP (150 atoms): 1,758 s on 16 vCPUs (Intel Xeon)."]}